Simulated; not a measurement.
{"material": "amorphous Si₀.₆Mg₀.₄O₁.₆ on 4H-SiC", "family": "amorphous insulators on GaN and silicon carbide", "design": {"channel": "4H-SiC", "host": "Si", "guest": "Mg", "share": 0.4, "nitrogen": 0}, "what": "one periodic stack of amorphous Si₀.₆Mg₀.₄O₁.₆ and 4H-SiC(0001), with two interfaces", "formula": "Mg17C120H24O81Si146", "method": "Quenched from the melt with the learned potential PET-MAD, and partly relaxed in r²SCAN with the channel's inner planes held. The barriers use this stack's line-up, HSE06 edges for the channel, and dielectric-dependent PBE0 edges for the vibrating glass. The channel is two mirrored halves, whose backs are capped with hydrogen and face each other across a gap.", "check_against_measurements": {"summary": "Barriers for holes were compared with 18 photoemission values from three groups, mostly of simple oxides on GaN. A change of insulator within one group's values was 0.63 eV off, against 1.03 eV for predicting no change, but among the metal oxides alone it was hardly better than predicting no change. Barriers for electrons failed the same check (1.6 eV off, no better than no change), and oxynitrides, the interface's own dipole and the other properties are unchecked.", "properties": {"barrier for holes": {"bar": "missed, with an error in a change of 0.63 eV, where 0.5 was allowed and predicting no change gives 1.03", "least_change_taken_as_resolved": "0.65 eV"}}, "failed": {"barrier for electrons": "an error in a change of 1.63 eV, against a bar of 0.50 and 1.60 for predicting no change"}}, "known_limit": "Against 12 measured cases on GaN and SiC, ten of this method's conduction edges were within about 0.8 eV, as often high as low. MgO's was about 3 eV too low, and that of an oxide of Al and Ti 1.5 eV too high. So a change in the barrier for electrons between insulators was no better than predicting none.", "caveats": ["By our own rule, a cell is partly crystallised if its cations' strongest Bragg peak is over half a perfect crystal's. Glassy ones have 0.15 to 0.4 of it, and some lie between.", "The hybrid's gaps of these glasses can miss those of real films by about 2 eV either way. Silica's is 9.9 eV against a measured 8.9 (Afanas'ev and Stesmans, 2000), and MgO's barriers on GaN are 2.3 eV for holes and 0.1 for electrons, against a measured 1.2 and 2.8 (Supardan and colleagues, 2019)."], "against_photoemission": "This very pair wasn't compared. In the check's SiO₂ on 4H-SiC, the insulator's conduction edge over the channel's valence edge is 0.13 eV above one group's measured value, and the barrier for holes is 0.88 eV above one group's measured value. This design may miss by another amount.", "quench_ps": 13.8, "partly_crystallised": false, "strongest_bragg_peak_of_the_cations": 0.249, "barriers_ev": {"electrons": 1.607, "holes": 3.259}, "r2scan_gap_at_one_k_point_ev": 2.641, "largest_force_left_ev_angstrom": 0.097, "structure_from_learned_potential": {"lattice_angstrom": [[9.228, 5.328, 0.0], [-9.228, 5.328, 0.0], [0.0, 0.0, 46.201]], "sites_fractional": [["Si", 0.9994, 0.4995, 0.5938], ["Si", 0.1695, 0.8352, 0.5912], ["Si", 0.0068, 0.0008, 0.5935], ["Si", 0.1712, 0.3369, 0.5946], ["Si", 0.334, 0.6716, 0.5933], ["Si", 0.3372, 0.1695, 0.5907], ["Si", 0.5011, 0.4968, 0.595], ["Si", 0.6569, 0.8285, 0.5963], ["Si", 0.504, 0.0034, 0.5905], ["Si", 0.6666, 0.331, 0.5912], ["Si", 0.8329, 0.6668, 0.5951], ["Si", 0.8356, 0.1693, 0.5926], ["C", 0.1654, 0.666, 0.5799], ["C", 0.3359, 0.0014, 0.5781], ["C", 0.1682, 0.1688, 0.5792], ["C", 0.3365, 0.5033, 0.5808], ["C", 0.5004, 0.8346, 0.5789], ["C", 0.5022, 0.3341, 0.5787], ["C", 0.6661, 0.6674, 0.5814], ["C", 0.8332, 0.9974, 0.583], ["C", 0.6714, 0.1683, 0.5776], ["C", 0.8335, 0.5009, 0.5801], ["C", 0.9998, 0.8325, 0.5797], ["C", 0.0025, 0.3344, 0.5802], ["Si", 0.1663, 0.6662, 0.5387], ["Si", 0.3337, 0.0002, 0.5378], ["Si", 0.1666, 0.1671, 0.5385], ["Si", 0.3341, 0.5007, 0.5394], ["Si", 0.5003, 0.833, 0.5384], ["Si", 0.5003, 0.3339, 0.5382], ["Si", 0.6662, 0.667, 0.5397], ["Si", 0.8329, 0.9988, 0.5396], ["Si", 0.6678, 0.1672, 0.5376], ["Si", 0.8335, 0.5005, 0.5389], ["Si", 0.9993, 0.8329, 0.5387], ["Si", 0.0005, 0.3337, 0.5389], ["C", 0.1667, 0.5, 0.5252], ["C", 0.3333, 0.8333, 0.5252], ["C", 0.1667, 1.0, 0.5252], ["C", 0.3333, 0.3333, 0.5252], ["C", 0.5, 0.6667, 0.5252], ["C", 0.5, 0.1667, 0.5252], ["C", 0.6667, 0.5, 0.5252], ["C", 0.8333, 0.8333, 0.5252], ["C", 0.6667, 1.0, 0.5252], ["C", 0.8333, 0.3333, 0.5252], ["C", 0.0, 0.6667, 0.5252], ["C", 0.0, 0.1667, 0.5252], ["Si", 0.1667, 0.5, 0.4842], ["Si", 0.3333, 0.8333, 0.4842], ["Si", 0.1667, 1.0, 0.4842], ["Si", 0.3333, 0.3333, 0.4842], ["Si", 0.5, 0.6667, 0.4842], ["Si", 0.5, 0.1667, 0.4842], ["Si", 0.6667, 0.5, 0.4842], ["Si", 0.8333, 0.8333, 0.4842], ["Si", 0.6667, 1.0, 0.4842], ["Si", 0.8333, 0.3333, 0.4842], ["Si", 0.0, 0.6667, 0.4842], ["Si", 0.0, 0.1667, 0.4842], ["C", 0.1667, 0.6667, 0.4705], ["C", 0.3333, 0.0, 0.4705], ["C", 0.1667, 0.1667, 0.4705], ["C", 0.3333, 0.5, 0.4705], ["C", 0.5, 0.8333, 0.4705], ["C", 0.5, 0.3333, 0.4705], ["C", 0.6667, 0.6667, 0.4705], ["C", 0.8333, 0.0, 0.4705], ["C", 0.6667, 0.1667, 0.4705], ["C", 0.8333, 0.5, 0.4705], ["C", 0.0, 0.8333, 0.4705], ["C", 0.0, 0.3333, 0.4705], ["Si", 0.1667, 0.6667, 0.4297], ["Si", 0.3333, 0.0, 0.4297], ["Si", 0.1667, 0.1667, 0.4297], ["Si", 0.3333, 0.5, 0.4297], ["Si", 0.5, 0.8333, 0.4297], ["Si", 0.5, 0.3333, 0.4297], ["Si", 0.6667, 0.6667, 0.4297], ["Si", 0.8333, 0.0, 0.4297], ["Si", 0.6667, 0.1667, 0.4297], ["Si", 0.8333, 0.5, 0.4297], ["Si", 0.0, 0.8333, 0.4297], ["Si", 0.0, 0.3333, 0.4297], ["C", 1.0, 0.5, 0.4162], ["C", 0.1667, 0.8333, 0.4162], ["C", 0.0, 0.0, 0.4162], ["C", 0.1667, 0.3333, 0.4162], ["C", 0.3333, 0.6667, 0.4162], ["C", 0.3333, 0.1667, 0.4162], ["C", 0.5, 0.5, 0.4162], ["C", 0.6667, 0.8333, 0.4162], ["C", 0.5, 1.0, 0.4162], ["C", 0.6667, 0.3333, 0.4162], ["C", 0.8333, 0.6667, 0.4162], ["C", 0.8333, 0.1667, 0.4162], ["Si", 1.0, 0.5, 0.3752], ["Si", 0.1667, 0.8333, 0.3752], ["Si", 0.0, 0.0, 0.3752], ["Si", 0.1667, 0.3333, 0.3752], ["Si", 0.3333, 0.6667, 0.3752], ["Si", 0.3333, 0.1667, 0.3752], ["Si", 0.5, 0.5, 0.3752], ["Si", 0.6667, 0.8333, 0.3752], ["Si", 0.5, 1.0, 0.3752], ["Si", 0.6667, 0.3333, 0.3752], ["Si", 0.8333, 0.6667, 0.3752], ["Si", 0.8333, 0.1667, 0.3752], ["C", 0.1667, 0.6667, 0.3615], ["C", 0.3333, 0.0, 0.3615], ["C", 0.1667, 0.1667, 0.3615], ["C", 0.3333, 0.5, 0.3615], ["C", 0.5, 0.8333, 0.3615], ["C", 0.5, 0.3333, 0.3615], ["C", 0.6667, 0.6667, 0.3615], ["C", 0.8333, 0.0, 0.3615], ["C", 0.6667, 0.1667, 0.3615], ["C", 0.8333, 0.5, 0.3615], ["C", 0.0, 0.8333, 0.3615], ["C", 0.0, 0.3333, 0.3615], ["H", 0.1667, 0.6667, 0.3384], ["H", 0.3333, 0.0, 0.3384], ["H", 0.1667, 0.1667, 0.3384], ["H", 0.3333, 0.5, 0.3384], ["H", 0.5, 0.8333, 0.3384], ["H", 0.5, 0.3333, 0.3384], ["H", 0.6667, 0.6667, 0.3384], ["H", 0.8333, 0.0, 0.3384], ["H", 0.6667, 0.1667, 0.3384], ["H", 0.8333, 0.5, 0.3384], ["H", 0.0, 0.8333, 0.3384], ["H", 0.0, 0.3333, 0.3384], ["Si", 0.0014, 0.502, 0.0007], ["Si", 0.1657, 0.8402, 0.9994], ["Si", 0.9962, 0.0034, 0.0017], ["Si", 0.1655, 0.3362, 0.9998], ["Si", 0.331, 0.6672, 0.9982], ["Si", 0.3286, 0.1669, 0.9999], ["Si", 0.5073, 0.5032, 0.998], ["Si", 0.6649, 0.8325, 0.9983], ["Si", 0.499, 0.0018, 0.9992], ["Si", 0.672, 0.3401, 0.0026], ["Si", 0.8379, 0.674, 0.0037], ["Si", 0.8276, 0.1668, 0.9973], ["C", 0.1673, 0.6721, 0.0128], ["C", 0.333, 0.0031, 0.0133], ["C", 0.1658, 0.1707, 0.0141], ["C", 0.338, 0.5025, 0.0118], ["C", 0.4973, 0.8331, 0.0125], ["C", 0.4991, 0.3345, 0.0124], ["C", 0.6661, 0.6674, 0.0139], ["C", 0.8293, 0.0019, 0.013], ["C", 0.6657, 0.17, 0.0136], ["C", 0.8372, 0.5047, 0.0152], ["C", 0.0023, 0.8394, 0.015], ["C", 0.9974, 0.3326, 0.0133], ["Si", 0.1673, 0.6683, 0.0541], ["Si", 0.3333, 0.0003, 0.0543], ["Si", 0.1664, 0.1677, 0.0547], ["Si", 0.3351, 0.5009, 0.0537], ["Si", 0.4992, 0.833, 0.0537], ["Si", 0.4992, 0.3334, 0.0543], ["Si", 0.6654, 0.6666, 0.0546], ["Si", 0.8322, 0.0007, 0.054], ["Si", 0.6668, 0.167, 0.0544], ["Si", 0.8345, 0.5004, 0.0555], ["Si", 0.0008, 0.8345, 0.0553], ["Si", 0.999, 0.3323, 0.0541], ["C", 0.1667, 0.5, 0.068], ["C", 0.3333, 0.8333, 0.068], ["C", 0.1667, 1.0, 0.068], ["C", 0.3333, 0.3333, 0.068], ["C", 0.5, 0.6667, 0.068], ["C", 0.5, 0.1667, 0.068], ["C", 0.6667, 0.5, 0.068], ["C", 0.8333, 0.8333, 0.068], ["C", 0.6667, 1.0, 0.068], ["C", 0.8333, 0.3333, 0.068], ["C", 0.0, 0.6667, 0.068], ["C", 0.0, 0.1667, 0.068], ["Si", 0.1667, 0.5, 0.109], ["Si", 0.3333, 0.8333, 0.109], ["Si", 0.1667, 1.0, 0.109], ["Si", 0.3333, 0.3333, 0.109], ["Si", 0.5, 0.6667, 0.109], ["Si", 0.5, 0.1667, 0.109], ["Si", 0.6667, 0.5, 0.109], ["Si", 0.8333, 0.8333, 0.109], ["Si", 0.6667, 1.0, 0.109], ["Si", 0.8333, 0.3333, 0.109], ["Si", 0.0, 0.6667, 0.109], ["Si", 0.0, 0.1667, 0.109], ["C", 0.1667, 0.6667, 0.1226], ["C", 0.3333, 0.0, 0.1226], ["C", 0.1667, 0.1667, 0.1226], ["C", 0.3333, 0.5, 0.1226], ["C", 0.5, 0.8333, 0.1226], ["C", 0.5, 0.3333, 0.1226], ["C", 0.6667, 0.6667, 0.1226], ["C", 0.8333, 0.0, 0.1226], ["C", 0.6667, 0.1667, 0.1226], ["C", 0.8333, 0.5, 0.1226], ["C", 0.0, 0.8333, 0.1226], ["C", 0.0, 0.3333, 0.1226], ["Si", 0.1667, 0.6667, 0.1635], ["Si", 0.3333, 0.0, 0.1635], ["Si", 0.1667, 0.1667, 0.1635], ["Si", 0.3333, 0.5, 0.1635], ["Si", 0.5, 0.8333, 0.1635], ["Si", 0.5, 0.3333, 0.1635], ["Si", 0.6667, 0.6667, 0.1635], ["Si", 0.8333, 0.0, 0.1635], ["Si", 0.6667, 0.1667, 0.1635], ["Si", 0.8333, 0.5, 0.1635], ["Si", 0.0, 0.8333, 0.1635], ["Si", 0.0, 0.3333, 0.1635], ["C", 1.0, 0.5, 0.177], ["C", 0.1667, 0.8333, 0.177], ["C", 0.0, 0.0, 0.177], ["C", 0.1667, 0.3333, 0.177], ["C", 0.3333, 0.6667, 0.177], ["C", 0.3333, 0.1667, 0.177], ["C", 0.5, 0.5, 0.177], ["C", 0.6667, 0.8333, 0.177], ["C", 0.5, 1.0, 0.177], ["C", 0.6667, 0.3333, 0.177], ["C", 0.8333, 0.6667, 0.177], ["C", 0.8333, 0.1667, 0.177], ["Si", 1.0, 0.5, 0.218], ["Si", 0.1667, 0.8333, 0.218], ["Si", 0.0, 0.0, 0.218], ["Si", 0.1667, 0.3333, 0.218], ["Si", 0.3333, 0.6667, 0.218], ["Si", 0.3333, 0.1667, 0.218], ["Si", 0.5, 0.5, 0.218], ["Si", 0.6667, 0.8333, 0.218], ["Si", 0.5, 1.0, 0.218], ["Si", 0.6667, 0.3333, 0.218], ["Si", 0.8333, 0.6667, 0.218], ["Si", 0.8333, 0.1667, 0.218], ["C", 0.1667, 0.6667, 0.2316], ["C", 0.3333, 0.0, 0.2316], ["C", 0.1667, 0.1667, 0.2316], ["C", 0.3333, 0.5, 0.2316], ["C", 0.5, 0.8333, 0.2316], ["C", 0.5, 0.3333, 0.2316], ["C", 0.6667, 0.6667, 0.2316], ["C", 0.8333, 0.0, 0.2316], ["C", 0.6667, 0.1667, 0.2316], ["C", 0.8333, 0.5, 0.2316], ["C", 0.0, 0.8333, 0.2316], ["C", 0.0, 0.3333, 0.2316], ["H", 0.1667, 0.6667, 0.2548], ["H", 0.3333, 0.0, 0.2548], ["H", 0.1667, 0.1667, 0.2548], ["H", 0.3333, 0.5, 0.2548], ["H", 0.5, 0.8333, 0.2548], ["H", 0.5, 0.3333, 0.2548], ["H", 0.6667, 0.6667, 0.2548], ["H", 0.8333, 0.0, 0.2548], ["H", 0.6667, 0.1667, 0.2548], ["H", 0.8333, 0.5, 0.2548], ["H", 0.0, 0.8333, 0.2548], ["H", 0.0, 0.3333, 0.2548], ["Si", 0.1495, 0.009, 0.9517], ["O", 0.4544, 0.8721, 0.6742], ["O", 0.1274, 0.4711, 0.9166], ["O", 0.1249, 0.0205, 0.9178], ["O", 0.5094, 0.3235, 0.7966], ["Si", 0.3398, 0.2032, 0.7933], ["O", 0.7405, 0.5753, 0.7869], ["Si", 0.1402, 0.9962, 0.8355], ["O", 0.3099, 0.6526, 0.7663], ["O", 0.6598, 0.3076, 0.6269], ["Si", 0.6362, 0.5314, 0.7119], ["Mg", 0.0199, 0.2289, 0.6569], ["O", 0.699, 0.4448, 0.7299], ["O", 0.26, 0.2642, 0.8903], ["Si", 0.1629, 0.5828, 0.7859], ["O", 0.4957, 0.2192, 0.9193], ["Mg", 0.7733, 0.838, 0.7078], ["O", 0.3384, 0.7, 0.6281], ["O", 0.8092, 0.652, 0.869], ["O", 0.0546, 0.6742, 0.674], ["O", 0.8916, 0.0704, 0.8218], ["O", 0.0509, 0.7131, 0.8932], ["O", 0.8307, 0.6608, 0.6302], ["O", 0.5608, 0.203, 0.8664], ["O", 0.3354, 0.959, 0.8912], ["O", 0.1317, 0.3407, 0.7323], ["O", 0.2, 0.0659, 0.7272], ["Si", 0.6642, 0.1651, 0.6411], ["Si", 0.1036, 0.1181, 0.8928], ["Mg", 0.6475, 0.9641, 0.9422], ["O", 0.9687, 0.9311, 0.6913], ["O", 0.1595, 0.8693, 0.9639], ["O", 0.4352, 0.6151, 0.6717], ["Mg", 0.3814, 0.39, 0.8585], ["O", 0.7428, 0.6553, 0.6884], ["O", 0.1652, 0.2086, 0.6799], ["Mg", 0.8888, 0.5463, 0.7489], ["O", 0.8369, 0.6684, 0.9685], ["O", 0.928, 0.4103, 0.728], ["Si", 0.92, 0.9943, 0.7951], ["O", 0.7986, 0.1583, 0.9626], ["Mg", 0.7208, 0.2968, 0.7068], ["O", 0.0392, 0.9439, 0.8055], ["Si", 0.4685, 0.7488, 0.6525], ["O", 0.8029, 0.2044, 0.8536], ["Mg", 0.2461, 0.8177, 0.6853], ["O", 0.3543, 0.5343, 0.8426], ["O", 0.0609, 0.0204, 0.8627], ["Si", 0.5772, 0.974, 0.7025], ["Si", 0.8789, 0.5918, 0.8917], ["O", 0.6562, 0.1491, 0.6746], ["Si", 0.1215, 0.285, 0.7653], ["O", 0.3, 0.6384, 0.9629], ["Si", 0.2072, 0.8122, 0.8758], ["Si", 0.1955, 0.0112, 0.6396], ["O", 0.8067, 0.437, 0.6724], ["Si", 0.7137, 0.5275, 0.9526], ["O", 0.6777, 0.7989, 0.8648], ["O", 0.4928, 0.8264, 0.7257], ["O", 0.5072, 0.0091, 0.9644], ["O", 0.0604, 0.6377, 0.7727], ["Mg", 0.4268, 0.3593, 0.9185], ["O", 0.2762, 0.1608, 0.827], ["O", 0.821, 0.1764, 0.6291], ["O", 0.0144, 0.4991, 0.9654], ["Si", 0.3283, 0.7352, 0.7357], ["Mg", 0.637, 0.1954, 0.945], ["O", 0.6441, 0.6533, 0.7384], ["Mg", 0.925, 0.7582, 0.6672], ["O", 0.5464, 0.4982, 0.9603], ["O", 0.3297, 0.1565, 0.6265], ["O", 0.2005, 0.6374, 0.8181], ["O", 0.0411, 0.0042, 0.6297], ["O", 0.7413, 0.3931, 0.8276], ["Mg", 0.9619, 0.2803, 0.8246], ["O", 0.0799, 0.4212, 0.853], ["O", 0.9628, 0.1383, 0.894], ["Si", 0.7656, 0.7079, 0.7649], ["O", 0.6199, 0.8171, 0.6316], ["Mg", 0.3558, 0.4089, 0.6633], ["O", 0.5909, 0.5296, 0.8359], ["O", 0.2627, 0.8462, 0.7318], ["O", 0.0094, 0.0055, 0.9665], ["O", 0.6607, 0.8231, 0.964], ["Si", 0.6466, 0.4582, 0.8122], ["Mg", 0.9907, 0.3383, 0.89], ["Si", 0.9723, 0.5079, 0.6633], ["O", 0.781, 0.8494, 0.7817], ["O", 0.1737, 0.3364, 0.6294], ["O", 0.1815, 0.8622, 0.6267], ["O", 0.7766, 0.547, 0.9206], ["Mg", 0.3792, 0.0667, 0.7373], ["O", 0.9168, 0.7544, 0.7489], ["Mg", 0.6637, 0.4893, 0.6543], ["O", 0.0397, 0.4062, 0.6792], ["Si", 0.1521, 0.4928, 0.9499], ["O", 0.2167, 0.605, 0.7135], ["O", 0.9886, 0.1196, 0.7698], ["Si", 0.4949, 0.1029, 0.8965], ["Si", 0.133, 0.0613, 0.6963], ["O", 0.267, 0.7032, 0.8701], ["O", 0.6945, 0.3736, 0.9663], ["O", 0.5097, 0.415, 0.6911], ["Si", 0.0786, 0.4397, 0.7147], ["O", 0.9996, 0.4958, 0.6291], ["O", 0.6157, 0.0667, 0.9095], ["Si", 0.2316, 0.5715, 0.8475], ["O", 0.5561, 0.094, 0.7216], ["O", 0.5274, 0.0264, 0.6255], ["Mg", 0.1231, 0.8633, 0.762], ["O", 0.5028, 0.473, 0.6294], ["Si", 0.7303, 0.3032, 0.8575], ["Mg", 0.8077, 0.0087, 0.8628], ["O", 0.0868, 0.3954, 0.7863], ["O", 0.2652, 0.2881, 0.7775], ["O", 0.1652, 0.3552, 0.9644], ["O", 0.1794, 0.8747, 0.845], ["O", 0.8433, 0.4264, 0.8816], ["O", 0.3134, 0.0589, 0.7773], ["O", 0.731, 0.9844, 0.6995], ["Si", 0.6476, 0.6377, 0.8665], ["O", 0.2988, 0.1536, 0.9641], ["O", 0.5316, 0.5148, 0.8887], ["O", 0.2181, 0.9938, 0.6738]]}, "structure_after_r2scan": {"lattice_angstrom": [[9.228, 5.328, 0.0], [-9.228, 5.328, 0.0], [0.0, 0.0, 46.201]], "sites_fractional": [["Si", 0.9996, 0.4972, 0.5938], ["Si", 0.1688, 0.8335, 0.5914], ["Si", 0.0062, 0.9994, 0.5932], ["Si", 0.1714, 0.3349, 0.5946], ["Si", 0.3347, 0.6701, 0.5935], ["Si", 0.3367, 0.1675, 0.5909], ["Si", 0.5012, 0.495, 0.5947], ["Si", 0.6579, 0.8269, 0.596], ["Si", 0.5038, 0.0015, 0.5909], ["Si", 0.6669, 0.329, 0.5912], ["Si", 0.8326, 0.6643, 0.5952], ["Si", 0.836, 0.1673, 0.5919], ["C", 0.1657, 0.6648, 0.5802], ["C", 0.3359, 0.9997, 0.5783], ["C", 0.1684, 0.1674, 0.5791], ["C", 0.3364, 0.502, 0.5809], ["C", 0.5006, 0.8334, 0.579], ["C", 0.5021, 0.3319, 0.5787], ["C", 0.6665, 0.6658, 0.5813], ["C", 0.8334, 0.9957, 0.5826], ["C", 0.6708, 0.1663, 0.5776], ["C", 0.8338, 0.4989, 0.5802], ["C", 0.9994, 0.8309, 0.5798], ["C", 0.0031, 0.333, 0.58], ["Si", 0.1663, 0.666, 0.5388], ["Si", 0.3338, 0.9999, 0.538], ["Si", 0.1667, 0.167, 0.5386], ["Si", 0.3341, 0.5005, 0.5395], ["Si", 0.5003, 0.8328, 0.5386], ["Si", 0.5003, 0.3333, 0.5383], ["Si", 0.6663, 0.6667, 0.5397], ["Si", 0.833, 0.9983, 0.5395], ["Si", 0.6676, 0.1669, 0.5377], ["Si", 0.8334, 0.5, 0.539], ["Si", 0.9992, 0.8325, 0.5388], ["Si", 0.0007, 0.3334, 0.5389], ["C", 0.1667, 0.5, 0.5252], ["C", 0.3333, 0.8333, 0.5252], ["C", 0.1667, 1.0, 0.5252], ["C", 0.3333, 0.3333, 0.5252], ["C", 0.5, 0.6667, 0.5252], ["C", 0.5, 0.1667, 0.5252], ["C", 0.6667, 0.5, 0.5252], ["C", 0.8333, 0.8333, 0.5252], ["C", 0.6667, 1.0, 0.5252], ["C", 0.8333, 0.3333, 0.5252], ["C", 0.0, 0.6667, 0.5252], ["C", 0.0, 0.1667, 0.5252], ["Si", 0.1667, 0.5, 0.4842], ["Si", 0.3333, 0.8333, 0.4842], ["Si", 0.1667, 1.0, 0.4842], ["Si", 0.3333, 0.3333, 0.4842], ["Si", 0.5, 0.6667, 0.4842], ["Si", 0.5, 0.1667, 0.4842], ["Si", 0.6667, 0.5, 0.4842], ["Si", 0.8333, 0.8333, 0.4842], ["Si", 0.6667, 1.0, 0.4842], ["Si", 0.8333, 0.3333, 0.4842], ["Si", 0.0, 0.6667, 0.4842], ["Si", 0.0, 0.1667, 0.4842], ["C", 0.1667, 0.6667, 0.4705], ["C", 0.3333, 0.0, 0.4705], ["C", 0.1667, 0.1667, 0.4705], ["C", 0.3333, 0.5, 0.4705], ["C", 0.5, 0.8333, 0.4705], ["C", 0.5, 0.3333, 0.4705], ["C", 0.6667, 0.6667, 0.4705], ["C", 0.8333, 0.0, 0.4705], ["C", 0.6667, 0.1667, 0.4705], ["C", 0.8333, 0.5, 0.4705], ["C", 0.0, 0.8333, 0.4705], ["C", 0.0, 0.3333, 0.4705], ["Si", 0.1667, 0.6667, 0.4297], ["Si", 0.3333, 0.0, 0.4297], ["Si", 0.1667, 0.1667, 0.4297], ["Si", 0.3333, 0.5, 0.4297], ["Si", 0.5, 0.8333, 0.4297], ["Si", 0.5, 0.3333, 0.4297], ["Si", 0.6667, 0.6667, 0.4297], ["Si", 0.8333, 0.0, 0.4297], ["Si", 0.6667, 0.1667, 0.4297], ["Si", 0.8333, 0.5, 0.4297], ["Si", 0.0, 0.8333, 0.4297], ["Si", 0.0, 0.3333, 0.4297], ["C", 1.0, 0.5, 0.4162], ["C", 0.1667, 0.8333, 0.4162], ["C", 0.0, 0.0, 0.4162], ["C", 0.1667, 0.3333, 0.4162], ["C", 0.3333, 0.6667, 0.4162], ["C", 0.3333, 0.1667, 0.4162], ["C", 0.5, 0.5, 0.4162], ["C", 0.6667, 0.8333, 0.4162], ["C", 0.5, 1.0, 0.4162], ["C", 0.6667, 0.3333, 0.4162], ["C", 0.8333, 0.6667, 0.4162], ["C", 0.8333, 0.1667, 0.4162], ["Si", 1.0, 0.5, 0.3752], ["Si", 0.1667, 0.8333, 0.3752], ["Si", 0.0, 0.0, 0.3752], ["Si", 0.1667, 0.3333, 0.3752], ["Si", 0.3333, 0.6667, 0.3752], ["Si", 0.3333, 0.1667, 0.3752], ["Si", 0.5, 0.5, 0.3752], ["Si", 0.6667, 0.8333, 0.3752], ["Si", 0.5, 1.0, 0.3752], ["Si", 0.6667, 0.3333, 0.3752], ["Si", 0.8333, 0.6667, 0.3752], ["Si", 0.8333, 0.1667, 0.3752], ["C", 0.1667, 0.6667, 0.3615], ["C", 0.3333, 0.0, 0.3615], ["C", 0.1667, 0.1667, 0.3615], ["C", 0.3333, 0.5, 0.3615], ["C", 0.5, 0.8333, 0.3615], ["C", 0.5, 0.3333, 0.3615], ["C", 0.6667, 0.6667, 0.3615], ["C", 0.8333, 0.0, 0.3615], ["C", 0.6667, 0.1667, 0.3615], ["C", 0.8333, 0.5, 0.3615], ["C", 0.0, 0.8333, 0.3615], ["C", 0.0, 0.3333, 0.3615], ["H", 0.1667, 0.6667, 0.3384], ["H", 0.3333, 0.0, 0.3384], ["H", 0.1667, 0.1667, 0.3384], ["H", 0.3333, 0.5, 0.3384], ["H", 0.5, 0.8333, 0.3384], ["H", 0.5, 0.3333, 0.3384], ["H", 0.6667, 0.6667, 0.3384], ["H", 0.8333, 0.0, 0.3384], ["H", 0.6667, 0.1667, 0.3384], ["H", 0.8333, 0.5, 0.3384], ["H", 0.0, 0.8333, 0.3384], ["H", 0.0, 0.3333, 0.3384], ["Si", 0.9997, 0.4996, 0.0008], ["Si", 0.1643, 0.8375, 0.9996], ["Si", 0.995, 0.001, 0.0017], ["Si", 0.164, 0.334, 0.0001], ["Si", 0.3293, 0.6648, 0.9983], ["Si", 0.3267, 0.1644, 0.9999], ["Si", 0.5056, 0.5012, 0.9982], ["Si", 0.6635, 0.8298, 0.9986], ["Si", 0.4971, 0.9995, 0.9993], ["Si", 0.6697, 0.3372, 0.0025], ["Si", 0.8359, 0.6711, 0.0033], ["Si", 0.8262, 0.1647, 0.9974], ["C", 0.1657, 0.6699, 0.0129], ["C", 0.3317, 0.0011, 0.0134], ["C", 0.1644, 0.1688, 0.014], ["C", 0.3366, 0.5007, 0.012], ["C", 0.496, 0.8311, 0.0125], ["C", 0.4973, 0.3321, 0.0124], ["C", 0.6652, 0.6656, 0.014], ["C", 0.8285, 1.0, 0.0129], ["C", 0.6644, 0.168, 0.0136], ["C", 0.8356, 0.5023, 0.015], ["C", 0.0002, 0.8365, 0.0149], ["C", 0.996, 0.3307, 0.0134], ["Si", 0.167, 0.668, 0.0541], ["Si", 0.3331, 1.0, 0.0542], ["Si", 0.1661, 0.1674, 0.0546], ["Si", 0.335, 0.5006, 0.0537], ["Si", 0.4987, 0.8324, 0.0537], ["Si", 0.4987, 0.3327, 0.0543], ["Si", 0.6653, 0.6663, 0.0546], ["Si", 0.8322, 0.0004, 0.0539], ["Si", 0.6665, 0.1667, 0.0543], ["Si", 0.8344, 0.5001, 0.0553], ["Si", 0.0003, 0.8338, 0.0551], ["Si", 0.9985, 0.3318, 0.0541], ["C", 0.1667, 0.5, 0.068], ["C", 0.3333, 0.8333, 0.068], ["C", 0.1667, 1.0, 0.068], ["C", 0.3333, 0.3333, 0.068], ["C", 0.5, 0.6667, 0.068], ["C", 0.5, 0.1667, 0.068], ["C", 0.6667, 0.5, 0.068], ["C", 0.8333, 0.8333, 0.068], ["C", 0.6667, 1.0, 0.068], ["C", 0.8333, 0.3333, 0.068], ["C", 0.0, 0.6667, 0.068], ["C", 0.0, 0.1667, 0.068], ["Si", 0.1667, 0.5, 0.109], ["Si", 0.3333, 0.8333, 0.109], ["Si", 0.1667, 1.0, 0.109], ["Si", 0.3333, 0.3333, 0.109], ["Si", 0.5, 0.6667, 0.109], ["Si", 0.5, 0.1667, 0.109], ["Si", 0.6667, 0.5, 0.109], ["Si", 0.8333, 0.8333, 0.109], ["Si", 0.6667, 1.0, 0.109], ["Si", 0.8333, 0.3333, 0.109], ["Si", 0.0, 0.6667, 0.109], ["Si", 0.0, 0.1667, 0.109], ["C", 0.1667, 0.6667, 0.1226], ["C", 0.3333, 0.0, 0.1226], ["C", 0.1667, 0.1667, 0.1226], ["C", 0.3333, 0.5, 0.1226], ["C", 0.5, 0.8333, 0.1226], ["C", 0.5, 0.3333, 0.1226], ["C", 0.6667, 0.6667, 0.1226], ["C", 0.8333, 0.0, 0.1226], ["C", 0.6667, 0.1667, 0.1226], ["C", 0.8333, 0.5, 0.1226], ["C", 0.0, 0.8333, 0.1226], ["C", 0.0, 0.3333, 0.1226], ["Si", 0.1667, 0.6667, 0.1635], ["Si", 0.3333, 0.0, 0.1635], ["Si", 0.1667, 0.1667, 0.1635], ["Si", 0.3333, 0.5, 0.1635], ["Si", 0.5, 0.8333, 0.1635], ["Si", 0.5, 0.3333, 0.1635], ["Si", 0.6667, 0.6667, 0.1635], ["Si", 0.8333, 0.0, 0.1635], ["Si", 0.6667, 0.1667, 0.1635], ["Si", 0.8333, 0.5, 0.1635], ["Si", 0.0, 0.8333, 0.1635], ["Si", 0.0, 0.3333, 0.1635], ["C", 1.0, 0.5, 0.177], ["C", 0.1667, 0.8333, 0.177], ["C", 0.0, 0.0, 0.177], ["C", 0.1667, 0.3333, 0.177], ["C", 0.3333, 0.6667, 0.177], ["C", 0.3333, 0.1667, 0.177], ["C", 0.5, 0.5, 0.177], ["C", 0.6667, 0.8333, 0.177], ["C", 0.5, 1.0, 0.177], ["C", 0.6667, 0.3333, 0.177], ["C", 0.8333, 0.6667, 0.177], ["C", 0.8333, 0.1667, 0.177], ["Si", 1.0, 0.5, 0.218], ["Si", 0.1667, 0.8333, 0.218], ["Si", 0.0, 0.0, 0.218], ["Si", 0.1667, 0.3333, 0.218], ["Si", 0.3333, 0.6667, 0.218], ["Si", 0.3333, 0.1667, 0.218], ["Si", 0.5, 0.5, 0.218], ["Si", 0.6667, 0.8333, 0.218], ["Si", 0.5, 1.0, 0.218], ["Si", 0.6667, 0.3333, 0.218], ["Si", 0.8333, 0.6667, 0.218], ["Si", 0.8333, 0.1667, 0.218], ["C", 0.1667, 0.6667, 0.2316], ["C", 0.3333, 0.0, 0.2316], ["C", 0.1667, 0.1667, 0.2316], ["C", 0.3333, 0.5, 0.2316], ["C", 0.5, 0.8333, 0.2316], ["C", 0.5, 0.3333, 0.2316], ["C", 0.6667, 0.6667, 0.2316], ["C", 0.8333, 0.0, 0.2316], ["C", 0.6667, 0.1667, 0.2316], ["C", 0.8333, 0.5, 0.2316], ["C", 0.0, 0.8333, 0.2316], ["C", 0.0, 0.3333, 0.2316], ["H", 0.1667, 0.6667, 0.2548], ["H", 0.3333, 0.0, 0.2548], ["H", 0.1667, 0.1667, 0.2548], ["H", 0.3333, 0.5, 0.2548], ["H", 0.5, 0.8333, 0.2548], ["H", 0.5, 0.3333, 0.2548], ["H", 0.6667, 0.6667, 0.2548], ["H", 0.8333, 0.0, 0.2548], ["H", 0.6667, 0.1667, 0.2548], ["H", 0.8333, 0.5, 0.2548], ["H", 0.0, 0.8333, 0.2548], ["H", 0.0, 0.3333, 0.2548], ["Si", 0.1472, 0.0029, 0.9517], ["O", 0.4599, 0.8628, 0.6753], ["O", 0.124, 0.463, 0.9169], ["O", 0.1207, 0.0087, 0.9177], ["O", 0.497, 0.3049, 0.7964], ["Si", 0.328, 0.1827, 0.7929], ["O", 0.7302, 0.5547, 0.7867], ["Si", 0.1286, 0.9749, 0.8352], ["O", 0.2942, 0.6322, 0.7678], ["O", 0.661, 0.3045, 0.6271], ["Si", 0.6227, 0.5092, 0.7116], ["Mg", 0.0142, 0.2126, 0.6555], ["O", 0.6845, 0.4203, 0.7293], ["O", 0.2489, 0.25, 0.8896], ["Si", 0.142, 0.5582, 0.7856], ["O", 0.4858, 0.204, 0.9186], ["Mg", 0.7767, 0.8182, 0.709], ["O", 0.3409, 0.697, 0.6286], ["O", 0.7989, 0.6322, 0.8682], ["O", 0.0623, 0.6637, 0.6744], ["O", 0.8784, 0.0482, 0.8219], ["O", 0.0418, 0.6946, 0.8925], ["O", 0.829, 0.6549, 0.6302], ["O", 0.5491, 0.1851, 0.866], ["O", 0.3277, 0.9397, 0.8909], ["O", 0.1151, 0.3117, 0.7322], ["O", 0.1863, 0.0393, 0.7273], ["Si", 0.6681, 0.1622, 0.6409], ["Si", 0.0946, 0.1012, 0.8924], ["Mg", 0.6445, 0.9587, 0.9429], ["O", 0.9651, 0.9088, 0.6902], ["O", 0.1578, 0.8645, 0.9641], ["O", 0.4376, 0.6081, 0.6715], ["Mg", 0.37, 0.3783, 0.858], ["O", 0.7349, 0.636, 0.6892], ["O", 0.1533, 0.1907, 0.6803], ["Mg", 0.8758, 0.5258, 0.7473], ["O", 0.8335, 0.662, 0.968], ["O", 0.9168, 0.3876, 0.7276], ["Si", 0.9054, 0.9702, 0.7954], ["O", 0.7958, 0.1543, 0.9626], ["Mg", 0.7173, 0.2801, 0.7061], ["O", 0.0245, 0.9206, 0.8057], ["Si", 0.4726, 0.7425, 0.6524], ["O", 0.7891, 0.1837, 0.8532], ["Mg", 0.2522, 0.8159, 0.6838], ["O", 0.3403, 0.5169, 0.8398], ["O", 0.053, 0.0013, 0.8627], ["Si", 0.5683, 0.9415, 0.7058], ["Si", 0.8695, 0.5744, 0.8912], ["O", 0.6741, 0.1512, 0.6741], ["Si", 0.1054, 0.2597, 0.7654], ["O", 0.2971, 0.6346, 0.963], ["Si", 0.199, 0.7933, 0.8753], ["Si", 0.1924, 0.009, 0.6397], ["O", 0.8106, 0.4385, 0.6727], ["Si", 0.709, 0.5217, 0.9524], ["O", 0.6693, 0.7819, 0.8644], ["O", 0.4791, 0.7984, 0.728], ["O", 0.5049, 0.0056, 0.9646], ["O", 0.0449, 0.6157, 0.7708], ["Mg", 0.4164, 0.3436, 0.9179], ["O", 0.2631, 0.1381, 0.8263], ["O", 0.8229, 0.1717, 0.6283], ["O", 0.0125, 0.4953, 0.9654], ["Si", 0.3118, 0.7092, 0.7365], ["Mg", 0.6333, 0.1896, 0.9444], ["O", 0.6263, 0.6254, 0.7387], ["Mg", 0.9193, 0.7317, 0.668], ["O", 0.5439, 0.4945, 0.9606], ["O", 0.3278, 0.1537, 0.6268], ["O", 0.1655, 0.6052, 0.8183], ["O", 0.0401, 0.0058, 0.6296], ["O", 0.7295, 0.3739, 0.8274], ["Mg", 0.9512, 0.2585, 0.8252], ["O", 0.0702, 0.3959, 0.8542], ["O", 0.9528, 0.1199, 0.894], ["Si", 0.7491, 0.6843, 0.7649], ["O", 0.6228, 0.8141, 0.6315], ["Mg", 0.3521, 0.402, 0.6617], ["O", 0.5798, 0.5109, 0.8357], ["O", 0.2534, 0.8253, 0.7309], ["O", 0.0081, 0.0014, 0.9665], ["O", 0.6574, 0.8173, 0.9643], ["Si", 0.6348, 0.4383, 0.8121], ["Mg", 0.9853, 0.3219, 0.8917], ["Si", 0.9743, 0.4976, 0.6633], ["O", 0.7657, 0.8254, 0.7821], ["O", 0.1734, 0.3312, 0.6295], ["O", 0.1778, 0.8598, 0.6269], ["O", 0.7688, 0.5349, 0.9202], ["Mg", 0.3733, 0.0479, 0.7369], ["O", 0.8992, 0.7358, 0.7474], ["Mg", 0.6606, 0.4791, 0.6535], ["O", 0.0329, 0.3888, 0.6788], ["Si", 0.15, 0.4887, 0.9501], ["O", 0.2069, 0.5769, 0.7147], ["O", 0.9742, 0.0932, 0.7696], ["Si", 0.4855, 0.0866, 0.8962], ["Si", 0.1257, 0.0439, 0.6961], ["O", 0.2575, 0.6836, 0.8691], ["O", 0.6896, 0.3675, 0.966], ["O", 0.4981, 0.3965, 0.6901], ["Si", 0.0669, 0.4144, 0.7146], ["O", 0.0001, 0.4891, 0.629], ["O", 0.6102, 0.0558, 0.9092], ["Si", 0.2156, 0.5492, 0.8468], ["O", 0.5483, 0.07, 0.7209], ["O", 0.528, 0.0236, 0.626], ["Mg", 0.111, 0.852, 0.7583], ["O", 0.5024, 0.4699, 0.629], ["Si", 0.719, 0.2843, 0.8573], ["Mg", 0.7929, 0.9915, 0.8629], ["O", 0.0694, 0.3702, 0.7858], ["O", 0.2504, 0.2657, 0.7775], ["O", 0.1627, 0.3515, 0.9646], ["O", 0.1704, 0.8553, 0.8446], ["O", 0.8312, 0.4069, 0.8817], ["O", 0.3046, 0.0404, 0.7765], ["O", 0.724, 0.9593, 0.7029], ["Si", 0.6386, 0.6206, 0.866], ["O", 0.2958, 0.1492, 0.964], ["O", 0.5205, 0.5, 0.8882], ["O", 0.2207, 0.9895, 0.6737]]}, "definitions": "The barrier for holes is the channel's valence edge less the insulator's, and that for electrons is the insulator's conduction edge less the channel's. By our own rule, the glass's valence edge passes over one filled level for every 20 anions, which in oxides usually puts it 0.2 to 0.7 eV under the highest, and with nitrogen can put it further. Its conduction edge passes over up to as many empty levels that are spread over fewer than ten atoms.", "run_times": ["r²SCAN and HSE06 on the channel's crystal (8 atoms): 8 s on 16 vCPUs (Intel Xeon).", "melt, quench and vibrations of the glass with PET-MAD, 6 runs (117 atoms): 1,470 to 2,475 s each on 4 vCPUs (AMD EPYC, Intel Xeon).", "r²SCAN relaxation of the glass in the DFT code, 6 runs (117 atoms): 83 to 596 s each on 16 vCPUs (AMD EPYC, Intel Xeon).", "levels of the glass in the DFT code, once with HSE06 and twice with dielectric-dependent PBE0, 6 runs (117 atoms): 192 to 571 s each on 16 vCPUs (AMD EPYC, Intel Xeon).", "melt and quench of the insulator on the channel with PET-MAD, 10 runs (292 atoms): 843 to 2,127 s each on 16 vCPUs (AMD EPYC, Intel Xeon).", "r²SCAN relaxation of the stack in the DFT code, 10 runs (388 atoms): 171 to 499 s each on 16 vCPUs (Intel Xeon)."]}